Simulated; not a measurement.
{"property": "formation energy and charge levels of a defect in a 2D semiconductor or insulator", "host": "monolayer GaS (GaSe type)", "formula": "GaS", "defect": "Mo on a site of Ga", "symbol": "Mo_Ga", "series": ["Atoms on a site of Ga, in monolayer GaS, with what is put in changing", "Monolayers with Mo on the site of a cation, with the host changing"], "method": "Plane-wave PAW DFT in our DFT code, on a free-standing monolayer that repeats only in its plane, with no symmetry and no vibrations. r²SCAN+rVV10 made 85 rough relaxations in a cell of 48 sites at one k-point, from different sites, remade bonds, random moves and net spins, and from the lowest neutral shapes among 120 relaxations in a learned potential. The search had no starts from the learned potential PET-MAD. In 3,051 other cases its starts gave a neutral form over 0.1 eV (4% of a typical gap) below the other first starts' in 1.0%, and such a form of another defect in 2.4%. That test covered only neutral states. r²SCAN+rVV10 relaxed the lowest few at each charge in the main cell of 144 sites at Γ, and HSE06, which has no dispersion here, relaxed the lowest few of those, and each charge's shape at the next. r²SCAN+rVV10 also tried HSE06's lowest. rev-vdW-DF2 relaxed only r²SCAN+rVV10's lowest, or failing that HSE06's. Each of these three functionals has its own lattice, which is held. Forces were brought under 0.025 eV/Å. The charges from −2 to +2 were tried. The screened hybrid is a single point on HSE06's structure. It is r²SCAN with a share of exact exchange that follows the sheet's calculated screening, from 15% at short range to 100% at long range. Spin–orbit coupling is only in the values that name it, which are single points with any moment along the normal. Each listed charge's lowest state in the main cell was tested by our DFT code's search for lower electronic states. A charged cell is corrected to a lone defect by our own form of the dielectric-slab correction (after Komsa and others, Phys. Rev. X 4, 031044), with r²SCAN+rVV10's static polarisabilities and the far atoms' potentials.", "lab_check_and_known_error": "This kind missed its lab check for levels, sites and ionisation energies, and passed it for the type of doping. The levels were measured by tunnelling in Mo and W dichalcogenides on substrates, while these sheets are free, and are themselves uncertain by 0.1 to 0.35 eV. With spin–orbit shifts added, HSE06's one-electron levels missed 21 measured depths by 0.30 eV on average (14% of the gap, against a mark of 10%), mostly by being shallower, and ordered 87% of clearly different pairs rightly. Its charge transition levels missed 12 by 0.29 eV (15%), the screened hybrid's by 0.27 (14%), and both ordered only 55% rightly. HSE06 had the measured type of doping in 24 of 26 cases, and the site, shape or spin in 10 of 14, some of them measured on thicker crystals, and two hosts' ionisation energies missed by 3% on average. Before doubtful measurements were set aside those were 25 of 29, 10 of 15 and, for three hosts, 6%. No formation energy was checked against a measurement. In r²SCAN+rVV10, and mostly in Mo and W dichalcogenides, a cell about twice as large moved formation energies and levels by 0.02 eV on average (under 1% of the mean energy or gap), though a shallow carrier's can move by 0.2. In that functional VASP repeated 49 formation energies to 0.02 eV on average (0.7% of their mean size), and 99 levels to under 0.01 eV (0.3% of the gap). In 59 cases from across this kind, a search with three times the starts found an HSE06 state that was over 0.1 eV lower (4% of a typical gap) at 10 of 195 charges, by up to 0.85 eV, though at none in a Mo or W dichalcogenide.", "definitions": "A defect counts as named while its guests stay near their sites and no other atom leaves its own by most of a bond. Other defects of the same atoms, such as swaps, weren't searched in full. Charge transition levels are thermodynamic, between the lowest shapes and spins found at each charge, and include the weakly screened energy of charging a sheet in vacuum. Of the band gaps, only the screened hybrid's and G₀W₀'s have that energy too, so a level just beyond another method's edge (a negative depth) can be inside a free sheet's gap. The screened hybrid's depths can be a few tenths of an eV too large, as its gap is mostly wider than G₀W₀'s and lacks spin–orbit coupling. A substrate or a dielectric would narrow the gap, and make donors and acceptors shallower. A carrier spreads over the cell if its mean weight on the outer half of the atoms is over 60% of that on all. A charge that is only such a carrier isn't counted, and a method that doesn't hold a charge has no value for its levels. A defect that is positive at mid-gap acts as a donor, and one that is negative as an acceptor, while a neutral one may still be a deep trap. There two charges are given where a level lies within 0.1 eV, and a neutral defect's spread carrier counts as given up. The screening length is 2π times the in-plane polarisability. One-electron levels are Kohn–Sham eigenvalues above that method's valence band, aligned by the far atoms with no charge correction. They're among the ten bands on either side of the last filled one, less those that spread over the cell. Without spin or spin–orbit coupling each holds two electrons. HSE06's solid reservoirs have r²SCAN+rVV10's cells, which are scaled to its own minimum unless they hold layers, chains or molecules. In a limit that is rich in one of the host's elements, the monolayer sets the other's, and no further compound is considered. A method in which the monolayer is unstable against its elements has no such limits. Heights count from the bent sheet, and nearest atoms are in Å from the defect's middle, with z along the normal. Moments are Hirshfeld's. A small v is a vacancy.", "notes": ["Mo_Ga(-2) is counted, in r²SCAN+rVV10 and the runs that start from it, with a net spin of 3 μB and another shape. There: One Ga lies 0.27 Å inwards and 0.92 Å sideways from a site of Ga, with 2 S at 2.36 and 2.38 Å, 1 Ga at 2.40 Å and 1 Mo at 2.62 Å. From it, that site's other neighbours are 1 S at 3.30 Å. One Mo lies 0.33 Å outwards and 0.19 Å sideways from a site of Ga, with 3 S at 2.39, 2.41 and 2.49 Å and 2 Ga at 2.55 and 2.62 Å. Those two sites are 3.58 Å apart, in one plane of atoms.", "At the charge +2, HSE06 didn't hold a further hole at the defect."], "host_values": {"lattice_constants_Å": {"HSE06": [3.598], "r²SCAN+rVV10": [3.577], "rev-vdW-DF2": [3.61]}, "bonds_in_HSE06_Å": {"Ga–S": [2.33], "Ga–Ga": [2.46]}, "band_gap_eV": {"HSE06": 3.24, "screened hybrid": 4.29, "r²SCAN+rVV10": 2.81, "rev-vdW-DF2": 2.43, "r²SCAN+rVV10 with spin–orbit coupling": 2.8, "G₀W₀ from r²SCAN, on HSE06's structure": 4.25}, "valence_band_from_the_vacuum_eV": {"HSE06": -6.78, "screened hybrid": -7.34, "r²SCAN+rVV10": -6.49, "rev-vdW-DF2": -6.45, "r²SCAN+rVV10 with spin–orbit coupling": -6.49}, "static_screening_length_in_r²SCAN+rVV10_Å": 32.8, "carriers_trapped_by_the_perfect_sheet": {"about": "In the same cells and methods, the sheet with no defect was searched for a pair of holes or of electrons that traps itself, from joined atoms and broken bonds, and in HSE06 for a single carrier, from a few distortions. A positive depth means that they are lower trapped than in the band, and a negative one that the state is metastable. No barrier to trapping was calculated, and none of this was checked against a measurement.", "states": [{"carriers": "two electrons", "structure_in_HSE06": "Of the host's atoms, these have drawn together: Ga–Ga from 4.36 to 2.71 Å. Of the host's atoms, these have drawn apart: Ga–S from 2.33 to 3.26 Å and Ga–S from 2.33 to 3.27 Å.", "transition": "(0/-2)", "below_the_conduction_band_eV": {"HSE06": -0.64, "screened hybrid": -0.13, "r²SCAN+rVV10": -0.77}}, {"carriers": "a hole", "structure_in_HSE06": "No bond is made or broken. The largest moment is 0.12 μB, on Ga.", "transition": "(+1/0)", "above_the_valence_band_eV": {"HSE06": -0.27, "screened hybrid": 0.25}}, {"carriers": "two holes", "structure_in_HSE06": "Of the host's atoms, these have drawn apart: Ga–Ga from 2.46 to 4.32 Å.", "transition": "(+2/0)", "above_the_valence_band_eV": {"HSE06": -0.43, "screened hybrid": 0.01, "r²SCAN+rVV10": -0.83}}]}, "formation_energy_eV_per_formula_unit": {"HSE06": -1.55, "r²SCAN+rVV10": -1.46, "rev-vdW-DF2": -1.28}}, "formation_energy_when_neutral_eV": {"from bcc Mo and solid Ga (Cmce)": {"HSE06": 2.77, "r²SCAN+rVV10": 2.95, "rev-vdW-DF2": 3.13}, "on the two limits": "They are lower bounds, since a guest's own compounds with the host's elements may form first, which can raise them by several eV.", "Ga-rich, with Mo from bcc Mo": {"HSE06": 2.77, "r²SCAN+rVV10": 2.95, "rev-vdW-DF2": 3.13}, "S-rich, with Mo from bcc Mo": {"HSE06": 1.22, "r²SCAN+rVV10": 1.48, "rev-vdW-DF2": 1.85}}, "charge_with_the_Fermi_level_at_mid_gap": {"HSE06": "0", "screened hybrid": "0", "r²SCAN+rVV10": "0", "rev-vdW-DF2": "0"}, "charges_stable_within_the_gap": {"HSE06": [1, 0, -1], "screened hybrid": [1, 0, -1]}, "charge_transition_levels": [{"transition": "(+1/0)", "from_the_vacuum_eV": {"HSE06": -5.79, "screened hybrid": -5.88, "r²SCAN+rVV10": -5.68, "rev-vdW-DF2": -5.63, "r²SCAN+rVV10 with spin–orbit coupling": -5.67}, "above_the_valence_band_eV": {"HSE06": 0.99, "screened hybrid": 1.46, "r²SCAN+rVV10": 0.82, "rev-vdW-DF2": 0.82, "r²SCAN+rVV10 with spin–orbit coupling": 0.82}, "below_the_conduction_band_eV": {"HSE06": 2.25, "screened hybrid": 2.83, "r²SCAN+rVV10": 1.99, "rev-vdW-DF2": 1.61, "r²SCAN+rVV10 with spin–orbit coupling": 1.99}}, {"transition": "(0/-1)", "from_the_vacuum_eV": {"HSE06": -4.48, "screened hybrid": -4.51, "r²SCAN+rVV10": -4.39, "rev-vdW-DF2": -4.44, "r²SCAN+rVV10 with spin–orbit coupling": -4.39}, "above_the_valence_band_eV": {"HSE06": 2.3, "screened hybrid": 2.82, "r²SCAN+rVV10": 2.1, "rev-vdW-DF2": 2.01, "r²SCAN+rVV10 with spin–orbit coupling": 2.1}, "below_the_conduction_band_eV": {"HSE06": 0.94, "screened hybrid": 1.47, "r²SCAN+rVV10": 0.7, "rev-vdW-DF2": 0.42, "r²SCAN+rVV10 with spin–orbit coupling": 0.7}}, {"transition": "(-1/-2)", "from_the_vacuum_eV": {"HSE06": -3.07, "screened hybrid": -3.04, "r²SCAN+rVV10": -3.08, "rev-vdW-DF2": -3.39, "r²SCAN+rVV10 with spin–orbit coupling": -3.08}, "above_the_valence_band_eV": {"HSE06": 3.7, "screened hybrid": 4.29, "r²SCAN+rVV10": 3.41, "rev-vdW-DF2": 3.05, "r²SCAN+rVV10 with spin–orbit coupling": 3.41}, "below_the_conduction_band_eV": {"HSE06": -0.47, "screened hybrid": 0.0, "r²SCAN+rVV10": -0.6, "rev-vdW-DF2": -0.63, "r²SCAN+rVV10 with spin–orbit coupling": -0.6}, "notes_on_the_results": {"caution": ["In HSE06 and the screened hybrid the perfect sheet's own level for trapped electrons is deeper than this one or within 0.2 eV of it, so in this step the defect holds them little better, if at all. At the charge -2, r²SCAN+rVV10 has another shape or spin than HSE06, and rev-vdW-DF2 starts from that."]}}], "agreement_of_the_methods": "HSE06, r²SCAN+rVV10 and rev-vdW-DF2 agree on the sign of the formation energy from the elements, and span 0.36 eV, or 12% of the largest. HSE06, screened hybrid, r²SCAN+rVV10 and rev-vdW-DF2 agree on its charge at mid-gap. From the vacuum, the 4 functionals' (+1/0) levels span 0.25 eV, or 8% of HSE06's gap. From the vacuum, the 4 functionals' (0/-1) levels span 0.12 eV, or 4% of HSE06's gap. From the vacuum, the 4 functionals' (-1/-2) levels span 0.35 eV, or 11% of HSE06's gap.", "states": [{"charge": 1, "method": "HSE06", "net_spin_μB": 2, "structure": "One Mo lies 0.32 Å outwards from a site of Ga, with 3 S at 2.28 Å and 1 Ga at 2.65 Å.", "largest_moments_μB": ["Mo 1.62", "S 0.07", "S 0.07", "S 0.07"], "Bader_charges_e": ["Mo +1.17"], "one_electron_levels_in_the_gap_eV": {"HSE06": ["1.87 (×2): up, empty, 44% on Mo, 37% on S, 19% on Ga", "2.51: up, empty, 38% on S, 34% on Mo, 27% on Ga", "2.13 (×2): down, empty, 55% on Mo, 24% on S, 21% on Ga", "2.29 (×2): down, empty, 41% on Mo, 35% on S, 24% on Ga", "2.88: down, empty, 36% on S, 33% on Ga, 30% on Mo"], "r²SCAN+rVV10 with spin–orbit coupling": ["1.34 (×2): empty", "1.51: empty", "1.55: empty", "1.74 (×2): empty", "2.06: empty", "2.34: empty"]}, "charge_correction_eV": 0.78, "nearest_atoms": ["Mo 0.00 0.00 1.56", "S 0.00 2.16 2.31", "S 1.87 -1.08 2.31", "S -1.87 -1.08 2.30", "Ga 0.00 0.00 -1.09"]}, {"charge": 0, "method": "HSE06", "net_spin_μB": 3, "structure": "One Mo lies 0.38 Å outwards and 0.19 Å sideways from a site of Ga, with 3 S at 2.35 Å and 1 Ga at 2.62 Å.", "largest_moments_μB": ["Mo 2.34", "S 0.10", "S 0.10", "S 0.10"], "Bader_charges_e": ["Mo +1.05"], "one_electron_levels_in_the_gap_eV": {"HSE06": ["0.07 (×2): up, filled, 51% on S, 26% on Ga, 22% on Mo", "0.87: up, filled, 46% on Mo, 39% on S, 15% on Ga", "2.32: up, empty, 43% on Mo, 35% on S, 22% on Ga", "2.86: up, empty, 36% on Mo, 36% on S, 28% on Ga", "2.77: down, empty, 42% on Mo, 32% on Ga, 26% on S", "2.90: down, empty, 36% on Mo, 32% on Ga, 32% on S", "2.96: down, empty, 41% on Mo, 31% on Ga, 27% on S", "3.00: down, empty, 34% on Mo, 34% on S, 32% on Ga"], "r²SCAN+rVV10 with spin–orbit coupling": ["0.21 (×2): filled", "1.05: filled", "1.82: empty", "2.14: empty", "2.28: empty", "2.37: empty", "2.40: empty", "2.43: empty", "2.75: empty"]}, "nearest_atoms": ["Mo 0.00 0.00 1.68", "Ga 0.15 0.09 -0.94", "S 0.24 2.26 2.28", "S 2.07 -0.92 2.28", "S -1.92 -1.11 2.48", "Ga -3.52 0.09 1.25", "Ga -1.68 -3.09 1.25"], "next_states_found": [{"higher_by_eV": {"HSE06": 0.27}, "net_spin_μB": 1, "structure": "One Mo lies 0.33 Å outwards from a site of Ga, with 3 S at 2.29 and 2.34 (×2) Å and 1 Ga at 2.59 Å."}]}, {"charge": -1, "method": "HSE06", "net_spin_μB": 4, "structure": "One Mo lies 0.33 Å outwards from a site of Ga, with 3 S at 2.43 Å and 1 Ga at 2.58 Å.", "largest_moments_μB": ["Mo 2.97", "S 0.12", "S 0.12", "S 0.12", "Ga 0.09", "Ga 0.05", "Ga 0.05"], "Bader_charges_e": ["Mo +0.87"], "one_electron_levels_in_the_gap_eV": {"HSE06": ["0.06 (×2): up, filled, 63% on S, 35% on Ga", "0.39 (×2): up, filled, 52% on Mo, 32% on S, 16% on Ga", "1.51 (×2): up, filled, 48% on Mo, 34% on S, 17% on Ga", "3.06: up, empty, 35% on Mo, 35% on S, 30% on Ga", "0.02 (×2): down, filled, 53% on S, 36% on Ga, 11% on Mo", "0.08 (×2): down, filled, 64% on S, 36% on Ga"], "r²SCAN+rVV10 with spin–orbit coupling": ["0.06 (×4): filled", "0.60 (×2): filled", "1.61: filled", "1.65: filled", "2.53: empty", "2.77 (×2): empty"]}, "charge_correction_eV": 0.77, "nearest_atoms": ["Mo 0.00 0.00 1.64", "Ga 0.00 0.00 -0.94", "S 1.99 -1.16 2.43", "S -0.01 2.30 2.44", "S -1.99 -1.15 2.44", "Ga 1.79 3.12 1.29", "Ga -1.82 -3.12 1.29", "Ga 3.61 -0.01 1.28", "Ga -3.62 -0.01 1.29", "Ga -1.81 3.13 1.29", "Ga 1.81 -3.13 1.28"]}, {"charge": -2, "method": "HSE06", "net_spin_μB": 5, "structure": "One Mo lies 0.12 Å outwards from a site of Ga, with 3 S at 2.52 Å and 1 Ga at 2.57 Å.", "largest_moments_μB": ["Mo 3.47", "Ga 0.16", "S 0.14", "S 0.14", "S 0.14", "Ga 0.07", "Ga 0.07"], "Bader_charges_e": ["Mo +0.66"], "one_electron_levels_in_the_gap_eV": {"HSE06": ["0.07: up, filled, 61% on S, 37% on Ga", "0.12 (×2): up, filled, 64% on S, 35% on Ga", "0.76 (×2): up, filled, 69% on Mo, 21% on S, 10% on Ga", "1.81 (×2): up, filled, 45% on Mo, 31% on S, 24% on Ga", "2.01: up, filled, 42% on Mo, 35% on S, 22% on Ga", "0.07: down, filled, 64% on S, 35% on Ga", "0.16 (×2): down, filled, 64% on S, 36% on Ga", "0.57: down, filled, 41% on Ga, 40% on S, 18% on Mo"], "r²SCAN+rVV10 with spin–orbit coupling": ["0.01 (×2): filled", "0.05 (×2): filled", "0.07: filled", "0.13 (×2): filled", "0.29: filled", "0.32: filled", "0.80: filled", "0.95: filled", "1.41: filled", "1.57: filled", "1.65: filled", "2.66: empty", "2.79: empty"]}, "charge_correction_eV": 3.13, "nearest_atoms": ["Mo 0.00 0.00 1.38", "Ga 0.00 0.00 -1.19", "S 0.00 2.23 2.55", "S 1.93 -1.12 2.55", "S -1.93 -1.12 2.55", "Ga -1.70 3.03 1.27", "Ga -3.48 -0.04 1.27", "Ga 1.78 -2.99 1.27", "Ga 3.48 -0.04 1.27", "Ga 1.70 3.03 1.27", "Ga -1.78 -2.99 1.27"], "next_states_found": [{"higher_by_eV": {"HSE06": 0.07}, "net_spin_μB": 3, "structure": "One Ga lies 0.28 Å inwards and 0.94 Å sideways from a site of Ga, with 2 S at 2.36 and 2.39 Å, 1 Ga at 2.42 Å and 1 Mo at 2.63 Å. From it, that site's other neighbours are 1 S at 3.37 Å. One Mo lies 0.34 Å outwards and 0.20 Å sideways from a site of Ga, with 3 S at 2.41 (×2) and 2.49 Å and 2 Ga at 2.56 and 2.63 Å. Those two sites are 3.60 Å apart, in one plane of atoms."}]}], "lowest_neutral_shapes_of_the_search": [{"method": "r²SCAN+rVV10, roughly, in the small cell", "above_the_lowest_eV": 0.0, "net_spin_μB": 3, "structure": "One Mo lies 0.37 Å outwards and 0.20 Å sideways from a site of Ga, with 3 S at 2.34 (×2) and 2.36 Å and 1 Ga at 2.59 Å."}, {"method": "r²SCAN+rVV10, roughly, in the small cell", "above_the_lowest_eV": 0.48, "net_spin_μB": 3, "structure": "One Mo lies 0.34 Å inwards and 0.32 Å sideways from a site of Ga, with 4 S at 2.42 (×2), 2.47 and 2.68 Å and 1 Ga at 2.53 Å. The sheet bends by 0.2 Å across the cell."}, {"method": "r²SCAN+rVV10, roughly, in the small cell", "above_the_lowest_eV": 1.22, "net_spin_μB": 1, "structure": "One Mo lies 0.67 Å inwards and 1.02 Å sideways from a site of Ga, with 4 S at 2.46, 2.56 and 2.62 (×2) Å and 5 Ga at 2.52, 2.87 (×2) and 3.05 (×2) Å. Around a taken site of Ga, S–S has closed from 3.58 to 3.09 Å and Ga–S has closed from 4.07 to 3.52 Å (×2). The sheet bends by 0.2 Å across the cell."}], "run_times": ["r²SCAN+rVV10 single point in our DFT code (48 atoms): 14 s on 4 vCPUs (AMD EPYC).", "r²SCAN+rVV10 rough relaxations of the search, up to eight in turn, in our DFT code, 20 runs (48 atoms): 81 to 1,287 s each on 4 vCPUs (AMD EPYC 9755).", "relaxations with a learned potential, and not DFT (48 atoms): 5 s on one shared H100.", "r²SCAN+rVV10 single point in our DFT code, 6 runs (144 atoms): 38 to 237 s each on 16 vCPUs (AMD EPYC, AMD EPYC 9755, Intel Xeon 6975P-C).", "r²SCAN+rVV10 relaxation in our DFT code, 12 runs (144 atoms): 255 to 1,340 s each on 16 vCPUs (AMD EPYC 9755, Intel Xeon 6975P-C).", "HSE06 single point in our DFT code (144 atoms): 14 s on one H200.", "HSE06 relaxation in our DFT code, 13 runs (144 atoms): 19 to 39 s each on one H100.", "HSE06 search for a lower electronic state in our DFT code, 5 runs (144 atoms): 34 to 64 s each on one H100.", "r²SCAN+rVV10 search for a lower electronic state in our DFT code, 5 runs (144 atoms): 321 to 687 s each on 16 vCPUs (AMD EPYC 9755, Intel Xeon 6975P-C).", "screened hybrid single point in our DFT code (144 atoms): 35 s on one H200.", "screened hybrid single point with a search for a lower electronic state in our DFT code, 4 runs (144 atoms): 106 to 125 s each on one H100.", "rev-vdW-DF2 single point in our DFT code (144 atoms): 43 s on 16 vCPUs (AMD EPYC).", "rev-vdW-DF2 relaxation with a search for a lower electronic state in our DFT code, 4 runs (144 atoms): 350 to 511 s each on 16 vCPUs (AMD EPYC 9755).", "r²SCAN+rVV10 spin–orbit single point in our DFT code (144 atoms): 12 s on one H200.", "r²SCAN+rVV10 spin–orbit single point with a search for a lower electronic state in our DFT code, 4 runs (144 atoms): 37 to 55 s each on one H100."]}